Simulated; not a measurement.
{"formula": "Hf3ZrN", "space_group": "Immm", "property": "electric field gradients and quadrupole couplings", "method": {"name": "r²SCAN", "program": "dft", "known_error": "In our tests on 74 crystals, 83 quadrupole couplings of various elements lay typically 10% from the measured ones, and within 25% four times in five, though small ones can be far off."}, "notes": ["The gradients are for atoms at rest. Vzz is the tensor's principal value of largest size. A coupling is the size of eQVzz/h, for the isotope's tabulated quadrupole moment Q (Stone, IAEA, INDC(NDS)-0833, 2021). A site's number counts its element's sites in the structure's order.", "Spin–orbit coupling is left out, which can move the gradients at and beside Hf. In our tests it moved some heavy elements' by next to nothing, and Bi's in Bi₂Se₃ by over half."], "caution": "Some of these results are doubtful; see the notes after them.", "structure": {"cell": {"a": 6.28, "b": 6.377, "c": 9.265}, "sites": [["Hf", "4e", 0.2507, 0, 0], ["Hf", "8l", 0, 0.2522, 0.2439], ["Zr", "4f", 0.2483, 0.5, 0], ["N", "4g", 0, 0.2435, 0]], "relaxed_in": "r²SCAN", "starting_structure": "a calculated one from the Alexandria database"}, "values": {"sites": {"Hf1": {"Vzz_1e21_V_per_m2": 11.8, "asymmetry": 0.74, "isotope": "177Hf", "quadrupole_coupling_size_MHz": 958, "highest_NQR_line_MHz": 193}, "Hf2": {"Vzz_1e21_V_per_m2": -14.3, "asymmetry": 0.14, "isotope": "177Hf", "quadrupole_coupling_size_MHz": 1162, "highest_NQR_line_MHz": 248}, "Zr": {"Vzz_1e21_V_per_m2": 4.69, "asymmetry": 0.13, "isotope": "91Zr", "quadrupole_coupling_size_MHz": 20.0, "highest_NQR_line_MHz": 5.97}, "N": {"Vzz_1e21_V_per_m2": -0.33, "asymmetry": 0.65, "Vzz_axis": "along b", "isotope": "14N", "quadrupole_coupling_size_MHz": 0.163, "highest_NQR_line_MHz": 0.149}}}, "ground_state": {"method": "r²SCAN", "program": "dft", "energy_above_hull_meV_per_atom": 112, "magnetic_order": "none"}, "notes_on_the_results": {"notes": ["By Löwdin's projections, N's p orbital along the axis of Vzz holds 1.40 electrons, and the two across it 1.40 each on average. These counts move charge from anions to cations, so they compare only between sites with like neighbours, and to about 0.03 electron. In our tests an imbalance of under 0.2 electron followed the gradient poorly.", "At Hf1, Hf2 and Zr, a coarser mesh of k-points may change the gradient by up to a quarter, or by 0.04 × 10²¹ V/m² where it is small.", "The remaining notes are on the crystal's structure and ground state.", "Another structure of this formula, one from Alexandria in space group Cm, lies 74 meV per atom below the crystal."]}, "run_times": {"this_property": ["r²SCAN single point with electric field gradients, 2 runs (10 atoms): 13 s (10×10×10 k-mesh) and 31 s (13×13×13 k-mesh) on 16 vCPUs (AMD EPYC).", "r²SCAN single point (10 atoms, 480 k-points): 64 s on 4 vCPUs (Intel Xeon).", "Together these used 16 vCPU-minutes."]}}